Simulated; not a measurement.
{"formula": "LiTa2H6", "space_group": "C2/m", "property": "Bader charges", "method": {"name": "r²SCAN, with Bader's analysis of the density", "program": "our DFT code", "known_error": "In our tests on over 100 crystals, our DFT code's and VASP's mean charges of an element differed by 0.01 e in the median, and by about 0.3 e at most, in perchlorates, where our DFT code's match a calculation with all the electrons."}, "notes": ["Sites are numbered by element in the order of the structure's list, and are given only where an element's atoms differ by 0.05 e or more.", "A Bader charge is not an oxidation state: in a salt it's usually smaller, and in an alloy it also counts how the atoms share the space.", "Our own script averages the atoms' charges, and gives any maximum of the density on a bond between two like atoms of a non-metal or metalloid to those atoms.", "Electrons between the atoms, as in an electride, count as an atom's unless the density has a maximum there.", "The values leave out spin–orbit coupling."], "values": {"mean_charges_e": {"Li": 0.89, "Ta": 1.5, "H": -0.65}, "charges_of_unlike_sites_e": {"H1": -0.74, "H2": -0.61, "H3": -0.59}, "mean_basin_volumes_Å3": {"Li": 3.4, "Ta": 13.7, "H": 6.3}}, "structure": {"cell": {"a": 5.513, "b": 3.09, "c": 8.28, "beta": 102.97}, "sites": [["Li", "2a", 0, 0, 0], ["Ta", "4i", 0.2213, 0, 0.668], ["H", "4i", 0.1372, 0, 0.4191], ["H", "4i", 0.2971, 0, 0.8944], ["H", "4i", 0.4209, 0, 0.2479]], "relaxed_in": "r²SCAN", "starting_structure": "a calculated one from the Alexandria database"}, "ground_state": {"method": "r²SCAN", "program": "our DFT code", "energy_above_hull_meV_per_atom": 0, "magnetic_order": "none"}, "run_times": {"this_property": ["Our DFT code, r²SCAN single point with Bader charges (9 atoms, 1,280 k-points): 6 s on 16 vCPUs (Intel Xeon)."]}}